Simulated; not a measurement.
{"formula": "W2MoTe2Se4", "space_group": "P3m1", "property": "band gap", "method": {"name": "HSE06, without phonons or spin–orbit coupling, but for the values that name the coupling", "program": "dft", "known_error": "In our tests on 27 semiconductors to which it gave under 1 eV, HSE06 missed the measured gap by 0.2 eV on average."}, "notes": ["The change that spin–orbit coupling makes to the gap is from HSE06 made self-consistent with it.", "In our tests on 16 gaps under 4 eV, HSE06 with the coupling was 0.2 eV narrower than measured on average, and it can be 1 eV narrower in an ionic crystal.", "The remaining notes are on the crystal's structure and ground state.", "The ground state's two gaps alone don't show whether spin–orbit coupling has inverted the bands."], "caution": "The crystal's structure or ground state is in some doubt; see the notes after the results.", "structure": {"cell": {"a": 3.376, "c": 20.884}, "sites": [["W", "1a", 0, 0, 0], ["W", "1a", 0, 0, 0.3604], ["Mo", "1b", "1/3", "2/3", 0.6714], ["Te", "1b", "1/3", "2/3", 0.0893], ["Te", "1b", "1/3", "2/3", 0.9106], ["Se", "1a", 0, 0, 0.5932], ["Se", "1a", 0, 0, 0.7497], ["Se", "1b", "1/3", "2/3", 0.2819], ["Se", "1b", "1/3", "2/3", 0.4389]], "relaxed_in": "r²SCAN+rVV10", "starting_structure": "a calculated one from the Alexandria database"}, "values": {"band_gap_eV": 0.81, "gap_type": "direct", "valence_top_at": "H", "conduction_bottom_at": "H", "least_direct_gap_eV": 0.81, "band_gap_with_spin_orbit_eV": 0.49, "least_direct_gap_with_spin_orbit_eV": 0.49}, "ground_state": {"method": "r²SCAN+rVV10", "program": "dft", "energy_above_hull_meV_per_atom": 66, "band_gap_eV": 0.55, "band_gap_with_spin_orbit_eV": 0.32, "magnetic_order": "none"}, "notes_on_the_results": {"notes": ["The conduction bands are as low at K, to within 0.01 eV.", "The remaining notes are on the crystal's structure and ground state.", "Another structure of this formula, one from the Materials Project in space group P-6m2, lies 26 meV per atom below the crystal."]}, "run_times": {"this_property": ["HSE06 single point with band energies, 2 runs (9 atoms): 84 s (98 k-points, bands at 8 k-points) and 2.1 min (144 k-points, bands at 7 k-points) on 16 vCPUs (Intel Xeon).", "HSE06 single point, 2 runs (9 atoms): 20 s (98 k-points) and 48 s (144 k-points) on 16 vCPUs.", "HSE06+SOC single point with band energies (9 atoms, 98 k-points, bands at 3 k-points): 7.4 min on 32 vCPUs (Intel Xeon).", "Together these used 5.2 vCPU-hours."]}}